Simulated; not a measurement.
{"formula": "Y12MgCu6", "space_group": "Im-3", "property": "plasma frequency and Fermi velocity", "method": {"name": "r²SCAN", "program": "The DFT code and BoltzTraP2 26.3.1", "known_error": "In our tests on 28 metals, its plasma frequencies missed the measured ones by 13% in the median and were mostly too high, most of all in the magnets Fe and FeSn, at 1.7 and 2.6 times the measured."}, "notes": ["BoltzTraP2 interpolated the bands from 1269 irreducible k-points. The sums over the Fermi surface are at 300 K, without spin–orbit coupling. The plasma frequency is Drude's, unscreened. All electrons are taken to have one mean free path λ, which isn't calculated. Correlations that make electrons heavier are left out."], "values": {"plasma_frequency_eV": 1.27, "rms_fermi_velocity_1e5_m_per_s": 1.74, "resistivity_times_mean_free_path_1e-16_ohm_m2": 58.2}, "structure": {"cell": {"a": 9.924}, "sites": [["Y", "24g", 0, 0.1882, 0.2993], ["Mg", "2a", 0, 0, 0], ["Cu", "12e", 0.1221, 0, 0.5]], "relaxed_in": "r²SCAN", "starting_structure": "a calculated one from the Alexandria database"}, "ground_state": {"method": "r²SCAN", "program": "dft", "energy_above_hull_meV_per_atom": 17, "magnetic_order": "none"}, "notes_on_the_results": {"notes": ["On their own k-mesh, these sums have 0.53 states per eV and atom at the Fermi level."]}, "run_times": {"this_property": ["r²SCAN single point with band energies, 12 runs (19 atoms, 5×5×5 k-mesh): from 7 s (bands at 35 k-points) to 3.2 min (bands at 635 k-points) on 16 vCPUs, summing to 15 min.", "BoltzTraP2, band interpolation and Boltzmann transport, 6 runs (19 atoms, 13 bands): from 3 s (18 irreducible k-points) to 20 s (1,269 irreducible k-points) on 4 vCPUs (AMD EPYC), summing to 39 s.", "Together these used 4.0 vCPU-hours."]}}